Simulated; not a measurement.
{"formula": "Cu3Mo2O9", "space_group": "Pnma", "property": "vacancy", "of": {"defect": "Cu vacancy", "site": ["Cu", "4a", 0, 0, 0], "charge": 0}, "method": {"name": "r²SCAN supercell, relaxed in a fixed cell", "program": "dft", "known_error": "In 25 pure metals the vacancy's energy was 0.3 eV from the measured one on average and up to 1.1 eV off, and five vacancies other than O's in compounds with a gap were 0.2 to 1.1 eV too low; no alloy or metallic compound was checked, and of magnetic compounds only two oxides, whose O vacancies were 0.3 and 0.9 eV too high."}, "notes": ["Those differ slightly, which adds to the error of any difference between the runs, and can by itself fail a check.", "It is in an antiferromagnetic supercell of 112 atoms that repeats every 10.4 Å.", "In the compound the chemical potential of Cu is at most its element's, and wherever it is lower, the vacancy costs less by as much.", "Only the neutral defect was calculated, though in a crystal with a gap a charged one may cost less.", "An element's sites are numbered in the order in which the structure lists them.", "The remaining notes are on the crystal's structure and ground state.", "A real form can lie above another if it is made at high pressure or temperature. DFT can also misrank two forms, as r²SCAN puts rutile above anatase, and hcp Co above bcc.", "r²SCAN can choose the wrong magnetic order, or give one to a crystal that really has none."], "caution": "Some of these results are doubtful; see the notes after them.", "structure": {"cell": {"a": 7.776, "b": 6.836, "c": 14.595}, "sites": [["Cu", "4a", 0, 0, 0], ["Cu", "4c", 0.156, 0.25, 0.1344], ["Cu", "4c", 0.3022, 0.25, 0.9327], ["Mo", "4c", 0.1379, 0.25, 0.3813], ["Mo", "4c", 0.2493, 0.25, 0.6583], ["O", "4c", 0.0435, 0.25, 0.607], ["O", "4c", 0.0932, 0.25, 0.0066], ["O", "4c", 0.176, 0.25, 0.2625], ["O", "4c", 0.2232, 0.25, 0.7749], ["O", "4c", 0.4185, 0.25, 0.0975], ["O", "8d", 0.1279, 0.5373, 0.1231], ["O", "8d", 0.2313, 0.0358, 0.431]], "relaxed_in": "r²SCAN", "starting_structure": "a calculated one from the Materials Project"}, "values": {"formation_energy_with_its_atom_put_in_its_element_eV": 2.99, "the_same_with_no_atom_moved_eV": 3.99, "element_as": "fcc Cu (space group Fm-3m)", "change_of_net_moment_muB": 1.0}, "ground_state": {"method": "r²SCAN", "program": "dft", "energy_above_hull_meV_per_atom": 10, "magnetic_order": "antiferromagnetic"}, "notes_on_the_results": {"notes": ["Of the sites that DFT relaxed, the cheapest is Cu1.", "Relaxing moves the nearest atoms: 4 O by between 0.02 Å inwards and 0.22 Å outwards.", "The crystal's gap in r²SCAN is 1.21 eV, and the vacancy leaves 4.0 empty states in it, about 0.6 eV above the valence band.", "Many real oxides, nitrides and halides trap a hole on one or two anions beside a cation's vacancy, and a functional without exact exchange tends to spread it. So such a vacancy's empty levels may lie much deeper in the gap, and nothing here shows that it is a shallow acceptor.", "A learned potential (PET-OMat) gave DFT its first guesses, and found no other low minimum by pushing the atoms around this vacancy. 12 further starting structures for DFT, on three of the sites, had a new bond between two of the vacancy's anions. Those gave no clearly lower form. Also relaxed: another Cu1 from its first guess, at the same energy (its largest move is O's 0.27 Å); Cu3 from a pushed guess, 0.17 eV higher (its largest move is O's 0.51 Å); another Cu3 from its first guess, 0.17 eV higher (its largest move is O's 0.50 Å); Cu3 from its first guess, 0.26 eV higher; Cu2, 0.27 eV higher; another Cu2, 0.27 eV higher; another Cu3 from the undistorted crystal, 0.28 eV higher; Cu1 from a starting structure with bonded anions, 1.83 eV higher; another Cu1 from a starting structure with bonded anions, 1.83 eV higher; Cu1 from a starting structure with bonded anions, 1.85 eV higher; another Cu1 from a starting structure with bonded anions, 1.85 eV higher; Cu3 from a starting structure with bonded anions, 1.87 eV higher; and 6 more.", "The remaining notes are on the crystal's structure and ground state.", "The crystal's relaxation began in space group Pna2_1 with 56 atoms in the primitive cell, and ended within 0.03 Å of the higher symmetry of space group Pnma.", "Another structure of this formula, one from the Materials Project in space group P-1, lies 7 meV per atom below the crystal.", "In its magnetic order, a distortion shifts atoms by up to 0.01 Å, which is averaged out in the structure that is given.", "Without a U, the gap in r²SCAN of a compound with moments on an open d shell can be several times too narrow."]}, "run_times": {"this_property": ["The learned potential PET-OMat, relaxations of a supercell with a vacancy (111 atoms, 6 defect positions): 8.0 min on 16 vCPUs (Intel Xeon).", "r²SCAN relaxation in a fixed cell, 17 runs (4 k-points, spin-polarised): from 95 s (112 atoms, 6 steps) to 4.8 min (111 atoms, 17 steps) on 16 vCPUs (AMD EPYC), summing to 56 min.", "r²SCAN relaxation in a fixed cell, 5 runs (111 atoms, 4 k-points, spin-polarised): from 71 min (17 steps) to 2.1 h (35 steps) on 16 vCPUs (AMD EPYC), summing to 8.3 h.", "r²SCAN single point, 17 runs (spin-polarised): from 28 s (56 atoms, 8 k-points) to 4.6 min (111 atoms, 16 k-points) on 16 vCPUs (AMD EPYC), summing to 28 min.", "Together these used 158 vCPU-hours.", "Its runs, timed or not, include those on the perfect crystal, but not any shared ones behind its element's energy."]}}